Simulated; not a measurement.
{"formula": "BiInO3", "space_group": "Pcca", "property": "spin–orbit splittings at the band edges", "method": {"name": "r²SCAN with spin–orbit coupling", "program": "dft", "known_error": "In our tests on 11 semiconductors with no atom heavier than tellurium, r²SCAN's split-off energies were typically 5% under the measured ones (in Carrier and Wei, arXiv:cond-mat/0403409), while its gaps are usually too narrow, and its spin splittings have had only one test against measurement (Sakano et al., arXiv:1205.3005)."}, "notes": ["The bands, and so the gap, were made self-consistent with spin–orbit coupling, with no atom moved.", "The crystal has an inversion, which with time reversal keeps every level twofold, so no band's spins are split.", "Coordinates of k are in the reciprocal axes of the conventional cell.", "The remaining notes are on the crystal's structure and ground state.", "The gap of an oxide of Zn, Cd, In or tetravalent Sn in r²SCAN is often half the real one.", "With spin–orbit coupling a gap in r²SCAN is usually too narrow, so it needn't be nearer the real one than the gap without."], "values": {"r²SCAN_gap_without_the_coupling_eV": 1.86, "r²SCAN_gap_with_the_coupling_eV": 1.74, "valence_top_at": "zone-boundary point k = (0, 0.5, 0)", "conduction_bottom_at": "zone-boundary point k = (0, 0.5, 0)", "valence_spin_splitting_meV": 0, "valence_spin_splitting_coefficient_α_eV_Å": 0, "conduction_spin_splitting_meV": 0, "conduction_spin_splitting_coefficient_α_eV_Å": 0}, "structure": {"cell": {"a": 5.505, "b": 5.458, "c": 10.388}, "sites": [["Bi", "4d", 0.25, 0, 0.1107], ["In", "4e", 0.25, 0.5, 0.3727], ["O", "4c", 0, 0.3342, 0.25], ["O", "8f", 0.059, 0.2286, 0.9669]], "relaxed_in": "r²SCAN", "starting_structure": "a calculated one from the Alexandria database"}, "ground_state": {"method": "r²SCAN", "program": "dft", "energy_above_hull_meV_per_atom": 70, "magnetic_order": "none"}, "notes_on_the_results": {"notes": ["Without the coupling, neither edge is a threefold level that lies clear of the other bands, so no split-off energy is given.", "The remaining notes are on the crystal's structure and ground state.", "Another structure of this formula, one from the Materials Project in space group Pna2_1, lies 42 meV per atom below the crystal."]}, "run_times": {"this_property": ["r²SCAN+SOC single point with band energies (20 atoms, 36 k-points, with a search for the band edges over many further k-points): 17 s on 16 vCPUs (AMD EPYC)."]}}